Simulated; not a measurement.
{"film": "amorphous In–Ga–Zn oxide (In:Ga:Zn = 3:1:1)", "defect": "one added H", "method": "Plane-wave PAW DFT in VASP 6.6.1, with the potentials In_d, Ga_d_GW, Zn, O and H, at 450 eV, in a periodic amorphous cell of about 72 metal atoms, made self-consistent at the one k-point (¼, ¼, ¼). Each run begins with a rough one in PBEsol, which in a charged cell gives a BRMIX warning, as it starts from neutral atoms. Every run is a single point at a structure that r²SCAN relaxed in our DFT code, in a cell that a learned potential had quenched. A defect's structure is a minimum from a search about one site. It needn't be the lowest there, nor its charge the stable one. The cell has one defect for about 100 O, and a uniform background cancels any charge. Its O are matched to the perfect film's by the least movement, which also names any vacant site, and a distance from the defect is from the nearest of that site and its H. r²SCAN and LAK are meta-GGAs, and HSE06 is a screened hybrid. A shift is a core electron's binding energy, as XPS sees it, less its element's mean in the perfect cell. An initial-state shift has no hole, and is that of the depth of r²SCAN's 1s level, for the metals too. A shift with the hole comes from the cost in total energy of taking an electron from one atom's O 1s, In 3d, Ga 2p or Zn 2p shell and out of the cell, while the valence electrons relax, without spin, and the atoms and the other core electrons are held. That cost less the 1s level's depth is set against its mean over eight O, or two atoms of that metal, drawn at random from the perfect cell, and the difference is added to the initial-state shift. A defect's cell is aligned with the perfect one on the levels of the half of the atoms that lie furthest from the defect. The atoms described are any hydroxyl's O, the nearest metal to any H on metal and, where electrons are trapped, the nearby metal or pair of metals whose spheres gain most s electrons in r²SCAN. Beside an H, those must also match the metals that hold the electrons in our DFT code. If that leaves no O or no metal, the most changed one is added, which is that within 4 Å whose 1s level the defect moves most, up or down. In, Ga and Zn count as bonded to O within 2.65, 2.35 and 2.5 Å, and to H within 2.45, 2.2 and 2.25, and H to O within 1.3.", "film's_making": "The film is modelled by 8 cubic, periodic and stoichiometric cells of 168 atoms, with no surface and no hydrogen of their own. A learned potential cooled each from a melt, at 10 K/ps from 1,900 to 700 K, at no pressure. r²SCAN relaxed the cells to zero pressure, though a cube keeps a shear stress of about 1 GPa, and aged them: it put a vacancy (neutral, and +2) or a proton at each O, or a hydride beside each metal atom, relaxed, undid that and relaxed again, and kept any form that was over 0.04 eV lower with no O–O or metal–metal bond. A wider search can still find lower ones. A sputtered or ALD film isn't made so, and its structure may differ.", "known_errors": "An initial-state shift can have the wrong sign beside a defect: in our first 450 or so defects, r²SCAN's hole added 0.4 to 1.0 eV at a hydroxyl, and took 0.3 to 1.0 eV from a metal with trapped electrons, 0.2 ± 0.1 from a hydride's metal and 0.1 ± 0.2 from an O beside a vacancy. Beside a charged defect that was alone, with no free carriers, the shifts would be roughly 0.2 eV higher for each positive charge and lower for each negative one, which can be 100% of them, and that isn't added. The few drawn atoms leave the zero of the shifts with a hole unsure by about 0.04 eV, or 8% of a shift of 0.5 eV. In five defects' cells, a cutoff of 600 eV or four k-points moved r²SCAN's shifts by at most 0.01 eV, or 2% of their mean size. Between gases, such shifts were within about 5% of those of PySCF with all electrons, though each metal had only two or three gases. No larger cell was tried, and no second code has repeated a film.", "lab_check": "Against hydroxyls' measured O 1s shifts in eight crystalline hydroxides and oxyhydroxides, r²SCAN's were 14% (0.16 eV) off on average, mostly too small, which passes our bar of 25%. LAK's and HSE06's were 12% off. In amorphous InGaZnO₄, ZnGa₂O₄ and ZnAl₂O₄, seven separations of O 1s from a metal's line, less the same in that metal's own oxide, were 92% (0.23 eV) off in r²SCAN, which misses that bar, though the sources themselves scatter by 0.1 to 0.3 eV. The shifts of metal–metal bonds in GaSe and InSe had the right sign and were 33% too small, but are too few for a test. No shift at a vacancy or a hydride was checked.", "series": "XPS shifts: added H atoms in amorphous In–Ga–Zn oxide (In:Ga:Zn = 3:1:1)", "cell": {"name": "cell 6, site 158", "atoms_with_no_defect": "In42 Ga14 Zn14 O98", "side_Å": 13.04, "film's_density_g/cm³": 6.27}, "charge": "−1", "hydrogen_is": "H on metal", "atoms_within_4_Å_of_the_defect_or_described_below,_by_their_numbers_in_this_cell,_xyz_in_Å": "H 168: 0.00 0.00 0.00; In 17: -1.04 -1.35 -0.62; In 40: -0.71 1.72 -0.03; O 158: 1.68 -0.63 1.18; O 134: 0.53 2.17 -1.56; O 162: -1.05 -0.32 -2.50; O 165: -1.88 1.12 1.71; O 129: -0.68 -2.45 1.23; In 27: 0.76 0.70 -2.97; O 117: -3.10 -0.98 -0.61; In 39: 3.09 -1.15 -0.24; Ga 53: 2.19 0.58 2.47; O 140: 2.68 -0.06 -2.02; O 128: -2.58 1.98 -0.95; O 146: -0.06 3.04 1.54; In 12: 1.32 -2.59 1.88; Ga 47: -0.67 1.87 2.90; O 127: 0.62 0.67 3.45; O 97: -0.78 -3.21 -1.45; O 154: 2.69 2.16 1.75; In 30: -3.13 0.36 -2.32", "about_this_form": ["This form came from a search for H on metal, which usually isn't the lowest at this charge: in r²SCAN a hydroxyl beside a metal–metal bond is often lower."], "atoms": [{"line": "O 1s of atom 165", "is": "the most changed O within 4 Å", "neighbours_(and_how_many_O_each_metal_has)": "Ga at 1.85 Å (4 O), In at 2.11 Å (6 O), In at 2.19 Å (4 O)", "from_the_defect_Å": 2.78, "in_the_perfect_film": "Ga at 1.87 Å (4 O), In at 2.15 Å (6 O), In at 2.21 Å (5 O)", "moved_from_there_Å": 0.36, "initial-state_shift_in_r²SCAN_eV": -0.28, "of_which_the_change_from_the_perfect_film_eV": -0.5, "shift_with_the_hole_eV": {"r²SCAN": -0.24, "LAK": -0.23, "HSE06": -0.25}}, {"line": "In 3d of atom 17", "is": "the nearest metal to an H on metal", "neighbours": "O at 2.05, 2.09, 2.15 and 2.18 Å; H at 1.81 Å; nearest metal Zn at 3.08 Å", "from_the_defect_Å": 1.81, "in_the_perfect_film": "O at 1.99, 2.04, 2.07 and 2.10 Å; nearest metal Zn at 3.02 Å", "moved_from_there_Å": 0.38, "initial-state_shift_in_r²SCAN_eV": -0.15, "of_which_the_change_from_the_perfect_film_eV": -0.09, "shift_with_the_hole_eV": {"r²SCAN": -0.31, "LAK": -0.35, "HSE06": -0.31}}], "other_atoms_within_4_Å": {"columns": "the atom (and its neighbours), its distance from the defect in Å, its initial-state shift in r²SCAN, and the change in that from the perfect film, in eV", "rows": ["In 40 (4 O and 1 H, was 5 O) 1.86 0.11 0.24", "O 158 (In2Ga) 2.15 -0.13 -0.35", "O 134 (In2Zn) 2.73 -0.30 0.29", "O 162 (In3) 2.73 -0.72 -0.41", "O 129 (In3) 2.82 -0.05 -0.28", "In 27 (6 O) 3.15 -0.24 0.06", "O 117 (In2Zn) 3.30 -0.32 -0.20", "In 39 (5 O) 3.31 -0.15 -0.07", "Ga 53 (4 O) 3.35 -0.28 -0.10", "O 140 (In4) 3.36 0.12 0.00", "O 128 (In4) 3.39 0.08 -0.09", "O 146 (In2GaZn) 3.41 0.36 -0.07", "In 12 (5 O) 3.46 0.04 -0.14", "Ga 47 (4 O) 3.51 0.14 -0.03", "O 127 (Ga2Zn) 3.56 0.28 -0.02", "O 97 (In2Ga) 3.60 -0.18 -0.01", "O 154 (InGaZn) 3.87 -0.41 -0.17", "In 30 (5 O) 3.91 -0.32 -0.27"]}, "initial-state_shifts_in_r²SCAN_of_the_cell's_98_O": {"mean_change_from_the_perfect_film_of_the_12_within_4_Å_eV": -0.15, "greatest_eV": {"here": 0.68, "at_the_same_sites_in_the_perfect_film": 0.77}, "number_over_+0.8_eV": {"here": 0, "at_the_same_sites_in_the_perfect_film": 0}}, "rough_addition_to_the_shifts_beside_the_defect_if_it_were_alone,_with_no_background_or_free_carriers,_as_a_point_charge_in_the_film's_calculated_static_permittivity_eV": -0.18, "mean_seconds_for_one_hole_on_16_vCPUs,_with_the_last_two_starting_from_r²SCAN's_orbitals": {"the start in PBEsol": 305, "r²SCAN": 421, "LAK": 562, "HSE06": 2842}, "run_times": ["r²SCAN ground state, with core levels and field gradients, in VASP, 2 runs (168 to 169 atoms): 889 to 1,436 s each on 16 vCPUs (Intel Xeon).", "single points with a core hole in r²SCAN, then LAK, then HSE06, in VASP, 2 runs (169 atoms): 4,069 to 4,191 s each on 16 vCPUs (AMD EPYC, Intel Xeon).", "LAK ground state, with core levels and field gradients, in VASP (169 atoms): 827 s on 16 vCPUs (AMD EPYC).", "HSE06 ground state, with core levels and field gradients, in VASP (169 atoms): 2,583 s on 16 vCPUs (AMD EPYC)."]}